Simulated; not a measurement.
{"material": "amorphous SiO₂/largely crystalline HfO₂ with an oxide layer of 75% Zr and 25% La", "family": "dipole layers between amorphous silica and largely crystalline hafnia", "design": {"dopant": "La", "codopant": "Zr", "share": 75}, "added_cations_1e14_per_cm2": {"La": 1.81, "Zr": 5.44}, "method": "Learned potentials made this structure. NEP89 quenched the two films, and PET-MAD relaxed them, and then, with every mass set to 25 u, melted the middle of the stack at 5000 K, held it at 3200 K for 4.5 ps, cooled it to 1400 K in 9 ps and then to 100 K, and relaxed it. r²SCAN at 500 eV (PAW, Γ point, dipole correction) then relaxed it for up to 12 steps, towards 0.12 eV/Å. Atoms tagged 0 stayed where the potentials put them, and those tagged 2 moved as one body. The undoped stacks' and crystalline oxides' values were calculated beforehand in the DFT code, with the same PAW files. A threshold shift is the vacuum step of a blank, which is the same stack with a layer of HfO₂, less this stack's.", "check_against_measurements": "This method missed its check: for six elements, differences between mean shifts were 0.32 V off, where 0.25 was allowed and predicting no change gives 0.44. That supports a large change's direction, and not its size. The other quantities are unchecked. No measured shift was compared for Zr.", "limits": "There is no silicon channel, gate metal or fixed charge, and the layer was put at the interface by hand. The potentials have no explicit long-range electrostatics. PET-MAD's energies favour large dipoles more than r²SCAN's do, so it probably exaggerates differences between layers. The slab's free faces can set its gap. The melt's height is fixed by an assumed volume for each oxide, which the added thickness mostly repeats.", "note": "This is one small glass. Its step scatters from glass to glass by 0.6 to 1.2 V, depending on the layer, so only the mean of many is a prediction. A state's shares are as the DFT code divides it among the atoms, and another division would give other shares.", "zero_of_the_shifts": "The blank only adds HfO₂ to HfO₂, which should shift nothing, yet its vacuum step lies 0.26 ± 0.05 V from that of the stack with no layer, for an unknown cause. So the zero of these shifts is unsure by about that much, and those from the blank were mostly more negative than the measured ones. This layer's mean shift is negative from the blank and positive from the stack with no layer, so the calculation doesn't show which way it moves a threshold.", "threshold_shift_of_all_cells_V": {"mean": -0.254, "standard_error": 0.067, "cells": 128, "mean_from_the_stack_with_no_layer": 0.01}, "r2SCAN": {"vacuum_step_hafnia_less_silica_eV": -0.564, "slab_gap_eV": 3.497, "highest_filled_state_shares": {"Si": 0.0, "O": 0.94, "Hf": 0.06, "Zr": 0.0, "La": 0.0}, "lowest_empty_state_shares": {"Si": 0.0, "O": 0.36, "Hf": 0.11, "Zr": 0.52, "La": 0.01}, "threshold_shift_V": -0.597, "largest_force_left_eV_per_angstrom": 0.098, "dopants": {"La": {"effective_coordination_number": 4.8, "oxygen_bond_angstrom": 2.362, "share_of_its_oxygens_on_Si": 0.58, "share_of_its_oxygens_on_Hf": 0.25}, "Zr": {"effective_coordination_number": 5.39, "oxygen_bond_angstrom": 2.085, "share_of_its_oxygens_on_Si": 0.13, "share_of_its_oxygens_on_Hf": 0.74}}, "Si_O_Si_bridges": 44, "oxygens_on_one_Si": 8, "O_O_bonds": 0}, "structure_from_the_learned_potentials": {"cell_angstrom": [10.5, 10.5, 30.0], "elements": "Si Si O O Si O Si O Si Si O O O O O O Si O O Si O O Si O O O O O Si O O O O Si O O Si Si O O Si O Si Si O O Si Si O O O O O O Si O O O O O O O Si O O Si O Si Si O O Si O O O O O O Hf O Hf O O O Hf O O O O O O O Hf O O Hf O O O Hf O Hf Hf Hf Hf O Hf O Hf Hf O Hf O O O O O Hf O O Hf Hf O O Hf Hf O O O O O O O O O Hf Hf O O O Hf O Hf Hf Zr O Zr Zr O O La O O O O O O O La O Zr O O Zr Zr O O", "tags": "01010000111000011101111001001111111001100001110001010110001110011110111022211112211121111122122211112122122121122121211221212111121112221121111211111111111111111111111", "positions_angstrom": [[4.026, 0.804, 6.337], [9.341, 3.174, 13.888], [7.85, 9.579, 5.491], [8.013, 6.104, 10.02], [6.425, 9.243, 6.249], [7.815, 1.216, 8.705], [9.622, 6.257, 6.166], [5.628, 2.714, 8.984], [4.794, 7.956, 11.104], [2.476, 2.742, 10.937], [9.91, 5.711, 11.861], [0.784, 2.546, 5.646], [5.471, 4.987, 5.698], [0.204, 5.222, 5.466], [9.85, 6.064, 7.785], [5.939, 7.715, 9.93], [6.81, 1.953, 9.83], [1.904, 9.526, 9.311], [6.724, 6.075, 7.758], [6.566, 6.347, 9.345], [10.246, 4.305, 9.764], [3.642, 3.678, 10.314], [0.014, 4.304, 11.361], [9.876, 7.841, 5.819], [8.093, 5.905, 5.657], [5.311, 0.585, 13.666], [2.8, 4.302, 5.586], [1.184, 4.244, 7.659], [8.378, 6.184, 11.594], [6.063, 0.996, 10.886], [1.396, 6.563, 9.161], [1.993, 1.767, 9.734], [7.735, 2.931, 13.592], [4.751, 4.008, 9.226], [5.553, 5.208, 9.927], [3.598, 0.368, 7.871], [8.024, 10.09, 8.615], [1.883, 7.983, 9.928], [3.404, 7.61, 10.334], [4.524, 2.376, 6.181], [1.084, 0.961, 5.95], [5.212, 10.276, 5.865], [9.383, 9.387, 6.061], [8.476, 9.226, 11.733], [9.971, 3.174, 12.379], [2.843, 2.032, 12.27], [1.238, 4.073, 6.047], [2.177, 0.593, 8.659], [4.113, 4.438, 7.838], [5.46, 3.439, 12.407], [6.049, 7.687, 5.85], [4.835, 9.475, 11.63], [2.629, 0.649, 5.469], [8.349, 9.531, 10.12], [7.01, 3.576, 12.242], [6.734, 9.429, 7.851], [9.28, 9.691, 7.666], [1.032, 0.646, 7.537], [7.593, 3.025, 10.802], [1.61, 4.096, 11.396], [0.953, 7.932, 11.237], [10.432, 10.447, 5.368], [4.257, 4.004, 6.281], [7.36, 10.037, 12.542], [9.97, 6.428, 16.549], [0.727, 8.61, 12.7], [9.896, 9.541, 12.428], [0.467, 5.274, 8.679], [5.862, 0.083, 12.245], [8.167, 7.675, 12.08], [1.957, 9.482, 13.152], [6.55, 6.152, 6.164], [5.459, 9.803, 23.82], [7.925, 8.384, 22.478], [2.91, 9.927, 23.933], [4.283, 2.491, 15.412], [1.284, 2.92, 20.271], [0.177, 1.226, 21.936], [2.668, 3.06, 18.68], [10.432, 9.954, 23.976], [9.761, 1.38, 23.623], [0.519, 7.417, 13.822], [0.109, 8.218, 21.878], [9.396, 8.619, 18.058], [9.528, 4.718, 23.49], [4.032, 6.559, 19.863], [6.922, 10.022, 16.321], [1.987, 3.149, 16.662], [6.506, 3.271, 19.566], [0.172, 4.828, 21.792], [3.021, 6.584, 23.861], [7.949, 4.532, 22.306], [5.251, 1.346, 19.74], [0.524, 3.043, 23.77], [8.394, 6.41, 23.951], [6.681, 9.988, 22.25], [7.056, 2.835, 16.229], [9.169, 2.858, 20.004], [5.384, 4.861, 21.878], [2.616, 6.61, 18.391], [5.489, 1.328, 22.014], [5.268, 8.177, 19.665], [4.164, 8.266, 23.372], [1.854, 3.039, 22.244], [0.404, 1.902, 16.646], [2.677, 8.293, 21.957], [1.566, 9.99, 22.327], [1.509, 1.266, 18.457], [4.216, 1.08, 23.624], [10.462, 1.225, 19.857], [1.352, 6.801, 20.139], [9.586, 8.059, 23.528], [0.334, 6.47, 23.832], [5.346, 8.37, 21.708], [2.754, 4.831, 22.017], [6.798, 8.264, 18.222], [5.742, 1.77, 24.632], [5.265, 4.826, 19.867], [4.325, 7.87, 17.706], [8.612, 2.99, 24.332], [6.89, 6.358, 22.434], [10.397, 4.562, 19.686], [8.0, 0.9, 22.902], [9.238, 10.095, 20.08], [4.284, 4.967, 23.526], [7.165, 4.787, 15.484], [1.626, 0.343, 16.17], [1.26, 10.025, 20.303], [7.526, 4.902, 17.51], [3.44, 3.044, 23.695], [9.315, 1.105, 17.898], [9.371, 6.275, 19.427], [9.308, 4.634, 14.664], [5.512, 6.796, 23.808], [2.694, 1.175, 22.103], [1.647, 6.494, 22.263], [8.0, 2.948, 18.177], [6.602, 10.113, 20.191], [5.972, 4.323, 24.312], [4.037, 3.008, 20.189], [2.848, 10.17, 17.711], [6.67, 1.212, 18.212], [0.191, 8.414, 19.675], [6.801, 2.837, 23.392], [0.695, 5.956, 15.087], [4.942, 6.982, 12.363], [3.504, 4.371, 15.886], [5.789, 8.43, 16.369], [2.317, 6.159, 16.391], [4.276, 10.033, 16.188], [2.943, 0.697, 14.089], [5.261, 5.009, 14.991], [6.559, 6.458, 20.279], [7.074, 6.878, 15.907], [1.631, 4.827, 18.712], [1.724, 8.494, 18.203], [9.952, 3.568, 17.746], [2.254, 4.738, 14.294], [3.946, 5.028, 12.55], [4.132, 1.589, 17.948], [8.467, 6.795, 17.694], [7.426, 5.166, 12.428], [4.187, 10.012, 19.409], [7.967, 10.048, 18.486], [5.608, 1.301, 16.239], [4.08, 4.616, 17.982], [10.098, 2.122, 14.827]]}, "structure_after_r2SCAN": {"cell_angstrom": [10.5, 10.5, 30.0], "elements": "Si Si O O Si O Si O Si Si O O O O O O Si O O Si O O Si O O O O O Si O O O O Si O O Si Si O O Si O Si Si O O Si Si O O O O O O Si O O O O O O O Si O O Si O Si Si O O Si O O O O O O Hf O Hf O O O Hf O O O O O O O Hf O O Hf O O O Hf O Hf Hf Hf Hf O Hf O Hf Hf O Hf O O O O O Hf O O Hf Hf O O Hf Hf O O O O O O O O O Hf Hf O O O Hf O Hf Hf Zr O Zr Zr O O La O O O O O O O La O Zr O O Zr Zr O O", "tags": "01010000111000011101111001001111111001100001110001010110001110011110111022211112211121111122122211112122122121122121211221212111121112221121111211111111111111111111111", "positions_angstrom": [[4.026, 0.804, 6.337], [9.236, 3.072, 13.74], [7.85, 9.579, 5.491], [8.012, 6.139, 10.03], [6.425, 9.243, 6.249], [7.815, 1.216, 8.705], [9.622, 6.257, 6.166], [5.628, 2.714, 8.984], [4.817, 8.014, 11.098], [2.484, 2.737, 10.906], [9.895, 5.633, 11.872], [0.784, 2.546, 5.646], [5.471, 4.987, 5.698], [0.204, 5.222, 5.466], [9.85, 6.064, 7.785], [5.936, 7.745, 9.907], [6.846, 2.002, 9.795], [1.91, 9.524, 9.303], [6.724, 6.075, 7.758], [6.568, 6.369, 9.341], [10.225, 4.3, 9.731], [3.592, 3.724, 10.266], [-0.02, 4.235, 11.321], [9.876, 7.841, 5.819], [8.093, 5.905, 5.657], [5.412, 0.664, 13.645], [2.8, 4.302, 5.586], [1.184, 4.244, 7.659], [8.396, 6.203, 11.6], [6.163, 1.063, 10.903], [1.445, 6.542, 9.124], [1.976, 1.779, 9.705], [7.635, 2.883, 13.395], [4.754, 4.017, 9.225], [5.548, 5.231, 9.915], [3.598, 0.368, 7.871], [8.024, 10.09, 8.615], [1.888, 7.975, 9.899], [3.403, 7.648, 10.376], [4.524, 2.376, 6.181], [1.084, 0.961, 5.95], [5.212, 10.276, 5.865], [9.383, 9.387, 6.061], [8.549, 9.252, 11.719], [9.906, 3.056, 12.247], [2.911, 1.979, 12.19], [1.238, 4.073, 6.047], [2.177, 0.593, 8.659], [4.113, 4.438, 7.838], [5.397, 3.514, 12.235], [6.049, 7.687, 5.85], [4.907, 9.541, 11.613], [2.629, 0.649, 5.469], [8.359, 9.531, 10.112], [6.945, 3.648, 12.109], [6.734, 9.429, 7.851], [9.28, 9.691, 7.666], [1.032, 0.646, 7.537], [7.596, 3.157, 10.681], [1.573, 4.035, 11.392], [0.888, 7.881, 11.154], [10.432, 10.447, 5.368], [4.257, 4.004, 6.281], [7.433, 10.063, 12.536], [9.796, 6.401, 16.346], [0.754, 8.583, 12.62], [9.985, 9.607, 12.36], [0.467, 5.274, 8.679], [5.953, 0.126, 12.218], [8.27, 7.7, 12.095], [2.083, 9.339, 13.004], [6.55, 6.152, 6.164], [5.135, 9.817, 23.617], [7.601, 8.398, 22.275], [2.586, 9.941, 23.73], [4.162, 2.406, 15.322], [0.981, 2.925, 20.068], [-0.153, 1.255, 21.732], [2.388, 3.026, 18.517], [10.108, 9.969, 23.774], [9.437, 1.394, 23.421], [0.455, 7.428, 13.733], [-0.216, 8.215, 21.673], [9.128, 8.628, 17.838], [9.204, 4.732, 23.288], [3.758, 6.542, 19.607], [6.823, 9.904, 16.085], [1.758, 3.122, 16.451], [6.213, 3.242, 19.298], [-0.15, 4.838, 21.581], [2.697, 6.598, 23.658], [7.625, 4.546, 22.104], [4.975, 1.36, 19.488], [0.201, 3.057, 23.567], [8.07, 6.424, 23.748], [6.357, 10.002, 22.048], [6.998, 2.814, 15.924], [8.865, 2.887, 19.774], [5.073, 4.861, 21.681], [2.317, 6.636, 18.185], [5.165, 1.342, 21.812], [4.989, 8.155, 19.468], [3.84, 8.28, 23.169], [1.53, 3.053, 22.042], [0.185, 1.853, 16.49], [2.353, 8.308, 21.755], [1.242, 10.004, 22.124], [1.179, 1.242, 18.267], [3.892, 1.094, 23.421], [10.154, 1.235, 19.654], [1.04, 6.79, 19.932], [9.262, 8.073, 23.326], [0.01, 6.484, 23.63], [5.034, 8.383, 21.501], [2.43, 4.846, 21.814], [6.521, 8.232, 18.023], [5.418, 1.784, 24.429], [4.983, 4.797, 19.67], [4.014, 7.956, 17.485], [8.288, 3.004, 24.13], [6.566, 6.372, 22.231], [10.143, 4.579, 19.466], [7.676, 0.914, 22.7], [8.956, 10.093, 19.858], [3.96, 4.981, 23.323], [7.019, 4.805, 15.24], [1.492, 0.329, 15.976], [0.958, 10.04, 20.122], [7.326, 4.885, 17.253], [3.116, 3.058, 23.492], [9.023, 1.102, 17.686], [9.087, 6.264, 19.183], [9.247, 4.525, 14.502], [5.189, 6.81, 23.605], [2.37, 1.19, 21.9], [1.324, 6.508, 22.06], [7.747, 2.935, 17.951], [6.337, 10.161, 19.972], [5.648, 4.337, 24.109], [3.761, 3.042, 20.026], [2.721, 10.144, 17.512], [6.371, 1.2, 17.884], [-0.082, 8.437, 19.462], [6.477, 2.851, 23.19], [0.557, 5.889, 14.927], [4.982, 7.057, 12.361], [3.349, 4.275, 15.752], [5.568, 8.396, 16.177], [2.153, 6.118, 16.206], [4.183, 10.069, 15.975], [2.833, 0.649, 14.02], [5.096, 4.942, 14.815], [6.268, 6.451, 20.092], [6.885, 6.863, 15.676], [1.384, 4.835, 18.503], [1.454, 8.515, 18.028], [9.748, 3.526, 17.541], [2.166, 4.717, 14.117], [3.878, 5.132, 12.478], [3.713, 1.52, 17.901], [8.261, 6.812, 17.443], [7.387, 5.218, 12.428], [3.93, 9.956, 19.26], [7.679, 10.052, 18.268], [5.701, 1.232, 15.708], [3.862, 4.545, 17.788], [9.91, 1.95, 14.642]]}, "run_times": ["melt and quench of 2 cells with the learned potential PET-MAD, 64 runs (167 atoms): 2,457 to 5,868 s each on 4 vCPUs (AMD EPYC, Intel Xeon).", "r²SCAN relaxation, 128 runs (167 atoms): 83 to 925 s each on 16 vCPUs (AMD EPYC, Intel Xeon).", "HSE06 single point, 4 runs (167 atoms): 431 to 597 s each on 16 vCPUs (AMD EPYC)."]}